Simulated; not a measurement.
{"formula": "La3RhIrPtSn3", "space_group": "P-6", "property": "relaxed structure and formation energy", "method": {"name": "r²SCAN", "program": "our DFT code", "known_error": "On alloys and other crystals with few anions or none in our tests, it missed measured formation enthalpies by 0.05 eV per atom and volumes by 1.5% on average. Its competing phases and elements may have used any of our builds. Put on one zero, their energies agreed within 0.13 meV per atom in nine of ten, but about one magnetic run in fifty ended in another state."}, "notes": ["A learned potential took the relaxation's first steps, and DFT finished it. No distortion of lower symmetry was looked for, except any that an order of spins or orbitals brings, so the crystal may be unstable against one.", "The values with spin–orbit coupling rest on a further run, with no atom moved. All the others leave it out. In our tests on six compounds, our DFT code and VASP differed by 0.01 eV per atom on average in the coupling's effect on the formation energy.", "The hull is built from a list of measured and predicted phases of these elements, in the same method. Most of those were relaxed by a learned potential and then loosely by DFT, which in a few left the potential's cell as it was.", "In our tests the cohesive energies of 22 transition metals missed by 0.4 eV per atom on average, and a compound carries its elements' errors in proportion.", "The states at the Fermi level are averaged over about 0.1 eV.", "Our list of phases has no other structure of this formula, so none was compared.", "r²SCAN puts grey tin, the reference for Sn, about 0.1 eV per atom too far below white tin, the metal (against the real difference in Mehl et al., arXiv:2010.07168). So a metal's formation energy can be about 0.1 eV too high for each Sn atom, as our fit to measured intermetallics also finds, with a wide scatter. That changes its energy above the hull only where elemental Sn is a competing phase."], "values": {"formation_energy_eV_per_atom": -1.019, "energy_above_hull_meV_per_atom": 0, "cohesive_energy_eV_per_atom": 5.44, "band_gap_eV": 0.0, "states_at_fermi_level_per_eV_per_atom": 0.51, "unenhanced_sommerfeld_coefficient_mJ_per_K2_per_mol_of_atoms": 1.21, "density_g_per_cm3": 9.98, "volume_Å3_per_atom": 23.34, "magnetic_order": "none", "formation_energy_with_spin_orbit_eV_per_atom": -1.006, "band_gap_with_spin_orbit_eV": 0.0, "states_at_fermi_level_with_spin_orbit_per_eV_per_atom": 0.51, "dimensions_of_bonding": 3, "is_polar": false, "nearest_neighbours_Å": {"Rh–Sn": 2.8, "Ir–Sn": 2.91, "Pt–Sn": 2.95, "La–Ir": 3.07}, "neighbours": {"La": "2 Ir at 3.07 Å, 2 Pt at 3.13 Å, 1 Rh at 3.17 Å, 6 Sn (2 at 3.32, 2 at 3.43 and 2 at 3.50 Å) and 4 La (2 at 3.88 and 2 at 4.02 Å)", "Rh": "6 Sn at 2.80 Å and 3 La at 3.17 Å", "Ir": "3 Sn at 2.91 Å and 6 La at 3.07 Å", "Pt": "3 Sn at 2.95 Å and 6 La at 3.13 Å", "Sn": "2 Rh at 2.80 Å, 1 Ir at 2.91 Å, 1 Pt at 2.95 Å, 2 Sn at 3.21 Å and 6 La (2 at 3.32, 2 at 3.43 and 2 at 3.50 Å)"}, "lowest_mixture_of_other_formulas": [{"formula": "La3RhIr2Sn3", "space_group": "P-62m", "share_of_atoms": 0.5, "formation_energy_eV_per_atom": -0.901, "structure_is_from": "OQMD"}, {"formula": "La3RhPt2Sn3", "space_group": "P-62m", "share_of_atoms": 0.5, "formation_energy_eV_per_atom": -1.13, "structure_is_from": "OQMD"}], "energy_above_that_mixture_meV_per_atom": -3}, "structure": {"cell": {"a": 7.591, "c": 4.209}, "sites": [["La", "3j", 0.0061, 0.4202, 0], ["Rh", "1a", 0, 0, 0], ["Ir", "1d", "1/3", "2/3", 0.5], ["Pt", "1f", "2/3", "1/3", 0.5], ["Sn", "3k", 0.0031, 0.7577, 0.5]], "relaxed_in": "r²SCAN", "before_relaxation": {"source": "a calculated one from the Open Quantum Materials Database", "space_group": "P-6", "cell": {"a": 7.615, "c": 4.217}, "sites": [["La", "3j", 0.006, 0.4177, 0], ["Rh", "1a", 0, 0, 0], ["Ir", "1d", "1/3", "2/3", 0.5], ["Pt", "1f", "2/3", "1/3", 0.5], ["Sn", "3k", 0.003, 0.7552, 0.5]]}}, "notes_on_the_results": {"notes": ["The formation energy is relative to double hcp La, fcc Rh, fcc Ir, fcc Pt and grey Sn.", "No lower state came from starting with parallel spins."]}, "run_times": {"relaxation_and_ground_state": ["The learned potential PET-MAD, first guess at the structure, which DFT may not use (9 atoms): 11 s on 4 vCPUs (Intel Xeon).", "Our DFT code, r²SCAN single point, 5 runs (9 atoms): from 14 s (225 k-points, light settings) to 30 s (588 k-points) on 4 vCPUs (AMD EPYC), summing to 1.9 min.", "Our DFT code, r²SCAN relaxation (9 atoms, 225 k-points, 4 steps): 10 s on 16 vCPUs (AMD EPYC).", "Our DFT code, r²SCAN single point with band energies (9 atoms, 270 k-points, bands at 142 k-points): 18 s on 16 vCPUs (AMD EPYC).", "Our DFT code, r²SCAN single point with density of states (9 atoms, 112 k-points, 896-point k-mesh for the density of states): 25 s on 4 vCPUs (AMD EPYC).", "Our DFT code, r²SCAN+SOC single point with density of states (9 atoms, 112 k-points, 896-point k-mesh for the density of states): 33 s on 16 vCPUs (AMD EPYC).", "Together these used 26 vCPU-minutes."]}}